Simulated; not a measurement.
{"formula": "Sr3(PO4)2", "space_group": "R-3m", "property": "surface energy and band edges", "of": {"face": "(0 0 0 1)", "termination": "Sr, with 3 O at 0.53 Å beneath it as cut"}, "method": {"name": "r²SCAN on a slab, with HSE06 for the band edges that are marked so", "program": "dft", "known_error": "In our tests on ten faces, ionisation energies were on average 0.4 eV off in HSE06 and 0.8 in r²SCAN, and up to 1.1 and 1.7 too low (MgO), and seven faces' affinities 0.3 and 0.4 eV off on average, and up to 0.9 and 1.2; the surface energy is untested."}, "notes": ["The cut breaks 23.8 Sr–O (2.69 Å) bonds per nm², for the two new faces together.", "The slab is bare and stoichiometric. A learned potential (PET-OMat) chose its cut and starting positions, from which r²SCAN relaxed it, with its middle held. A reconstruction may have been missed.", "The remaining notes are on the crystal's structure and ground state.", "The gap in r²SCAN is typically 20 to 30% too narrow, by our tests."], "caution": "Some of these results are doubtful; see the notes after them.", "values": {"surface_energy_J_per_m2": 0.63, "ionisation_energy_eV": 4.6, "electron_affinity_eV": -1.85, "ionisation_energy_hse06_eV": 5.38, "electron_affinity_hse06_eV": -2.06, "tensile_surface_stress_averaged_over_directions_N_per_m": 0.3, "outer_atoms_move_out_from_slab_middle_A": {"Sr": -0.15}}, "structure": {"cell": {"a": 5.391, "c": 19.821}, "sites": [["Sr", "3a", 0, 0, 0], ["Sr", "6c", 0, 0, 0.2066], ["P", "6c", 0, 0, 0.4067], ["O", "6c", 0, 0, 0.3294], ["O", "18h", 0.156, 0.844, 0.5668]], "relaxed_in": "r²SCAN", "starting_structure": "a measured one from the Crystallography Open Database", "slab": {"atoms": 39, "thickness_A": 19.8, "surface_cell": {"a": 5.39, "b": 5.39, "gamma": 120.0}}}, "ground_state": {"method": "r²SCAN", "program": "dft", "energy_above_hull_meV_per_atom": 0, "magnetic_order": "none"}, "notes_on_the_results": {"notes": ["The slab's lowest empty level lies 2.1 eV below the crystal's conduction band. It isn't counted as a state of the face, since it is bound by under 0.7 eV, if at all, and so probably spreads into the vacuum.", "The gap is wider than any in our tests, so the band edges may be off by more than in those."]}, "run_times": {"this_property": ["The learned potential PET-OMat, first guess at the structure, which DFT may not use (13 atoms): 10 s on 4 vCPUs (AMD EPYC).", "The learned potential PET-OMat, screening and relaxations of candidate slabs, 3 runs (at most 128 atoms): from 2.5 min (1 face) to 8.3 min (13 faces) on 16 vCPUs, summing to 14 min.", "r²SCAN relaxation in a fixed cell (26 atoms, 9 k-points, cell with vacuum, 6 steps): 21 s on 4 vCPUs (AMD EPYC).", "r²SCAN relaxation in a fixed cell, 5 runs (cell with vacuum): from 14 s (39 atoms, 9 k-points, 4 steps) to 65 s (130 atoms, 6 k-points, 6 steps) on 16 vCPUs (AMD EPYC), summing to 3.4 min.", "r²SCAN single point, 6 runs: from 7 s (13 atoms, 4×4×4 k-mesh) to 20 s (39 atoms, 16 k-points, cell with vacuum) on 4 vCPUs (AMD EPYC), summing to 84 s.", "r²SCAN single point, 6 runs (cell with vacuum): from 14 s (52 atoms, 6 k-points) to 49 s (130 atoms, 6 k-points) on 16 vCPUs (AMD EPYC), summing to 2.8 min.", "r²SCAN single point with band energies, 3 runs (cell with vacuum): from 15 s (39 atoms, 16 k-points, bands at 12 k-points) to 2.3 min (130 atoms, 6 k-points, bands at 17 k-points) on 16 vCPUs (AMD EPYC), summing to 3.7 min.", "r²SCAN single point with band energies, 2 runs (13 atoms, bands at 1 k-point): 6 s (36 k-points) and 7 s (50 k-points) on 4 vCPUs (AMD EPYC).", "HSE06 single point with band energies (13 atoms, 36 k-points, bands at 3 k-points): 14 s on 16 vCPUs (AMD EPYC).", "HSE06 single point, 3 runs (cell with vacuum): from 81 s (26 atoms, 9 k-points) to 2.3 h (78 atoms, 4 k-points) on 16 vCPUs (AMD EPYC), summing to 2.5 h.", "Together these used 47 vCPU-hours.", "These runs were for 3 cuts of its faces together."]}}